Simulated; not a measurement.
{"formula": "SrPdNpS3", "space_group": "P2_1/m", "property": "magnetic ground state among collinear orders", "method": {"name": "r²SCAN", "program": "dft", "known_error": "On compounds of Ce, Yb and the actinides in our tests, it told rightly whether a magnet has a net moment or is an antiferromagnet in 29 of 41, and gave moments to 30 of 43 that have no magnetic order."}, "notes": ["The moments are spins alone, and a site's is that within a sphere whose radius is about 0.4 of its atom's shortest bond.", "A label such as S1 counts that element's sites, in the structure's order.", "The values with spin–orbit coupling rest on a further run, with no atom moved and the spins started along c. All the others leave it out. A small change in an actinide's spin doesn't show that the coupling matters little.", "The polarisation is averaged over about 0.1 eV.", "A partly filled 5f shell has several states in r²SCAN, and a calculation can end in one that is up to 0.1 eV per atom above the lowest, with another gap and another ranking of the magnetic orders. In our tests, r²SCAN's volumes for metals with moments on uranium, plutonium or americium ran from 6% too small to 15% too large.", "The moments on neptunium are the spins alone, without the orbital moment, which opposes the spin and is usually as large or larger. The real moments on neptunium, and their order, may be quite different, and in many such metals they vanish.", "DFT can miss strong correlation in the 5f bands of neptunium, so the real states at the Fermi level may be quite different.", "r²SCAN can give a metal moments that are too large, or that the real one lacks, and can choose the wrong order."], "caution": "Some of these results are doubtful; see the notes after them.", "structure": {"cell": {"a": 8.273, "b": 4.003, "c": 8.928, "beta": 106.84}, "sites": [["Sr", "2e", 0.2023, 0.25, 0.2287], ["Pd", "2e", 0.1088, 0.25, 0.5415], ["Np", "2e", 0.6892, 0.25, 0.1767], ["S", "2e", 0.0944, 0.25, 0.8596], ["S", "2e", 0.5599, 0.25, 0.8504], ["S", "2e", 0.7448, 0.25, 0.4865]], "relaxed_in": "r²SCAN", "starting_structure": "a calculated one from the Alexandria database"}, "values": {"magnetic_order": "ferromagnetic", "kind_of_order_is_decided_in_this_method": false, "net_moment_μB_per_formula_unit": 3.5, "magnetisation_T": 0.29, "site_moments_μB": {"Pd": -0.03, "Np": 3.3, "S1": -0.04, "S2": -0.06, "S3": -0.05}, "with_spin_orbit": {"sizes_of_spin_moments_μB": {"Np": 3.12}, "net_spin_moment_μB_per_formula_unit": 3.31}, "without_it_on_the_same_k_points": {"sizes_of_spin_moments_μB": {"Np": 3.24}, "net_spin_moment_μB_per_formula_unit": 3.42}, "list_of_orders": [{"order": "spins opposed in none of the Np–Np pairs at 4.01 Å, none at 4.21 Å, none at 6.94 Å and half at 7.06 Å", "energy_meV_per_magnetic_atom": -45}, {"order": "spins opposed in all of the Np–Np pairs at 4.01 Å, half at 4.21 Å, half at 6.94 Å and half at 7.06 Å", "energy_meV_per_magnetic_atom": -7.9}, {"order": "spins opposed in none of the Np–Np pairs at 4.01 Å, all at 4.21 Å, all at 6.94 Å and half at 7.06 Å", "energy_meV_per_magnetic_atom": -1.7}, {"order": "parallel spins", "energy_meV_per_magnetic_atom": 0}]}, "ground_state": {"method": "r²SCAN", "program": "dft", "energy_above_hull_meV_per_atom": 68}, "notes_on_the_results": {"notes": ["By their coarse meshes of k-points, the list's energies can be several meV off.", "The magnetic order is undecided, since the states that were compared may fill their orbitals differently. The values are for the one that ends lowest.", "This is the lowest state found from nine collinear starts. The list's distances and energies, per Np, are from rougher runs with fewer k-points, on the structure to which parallel spins first relaxed. With the two compared states relaxed and with the full k-points, the best other state lies 56 meV per Np higher. The list leaves out further states, from +0.7 up.", "The rougher runs and the final ones disagree by far more than their k-points explain, so they probably reached different fillings of the orbitals. So the differences from parallel spins in the list aren't couplings of the spins, and the order is in doubt.", "Spin–orbit coupling takes the ground state's density of states at the Fermi level from 0.34 to 0.18 per eV per atom."]}}